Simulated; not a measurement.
{"series": "Ru(C2H5)Cp(CO)2* + O* → Ru(C2H4)Cp(CO)2* + OH* (Cp is cyclopentadienyl, C5H5) on Ru(0001)", "what_changes": "the layer that covers the face", "about": "These values are gathered from the members' own records, and the series may have further members that aren't given here. A pair of members is compared in the methods that have both. The methods disagree on it if two put it in opposite orders, each by more than any stated margin, and it's otherwise too close to tell if one is within that margin. Signs are counted likewise. A percentage is null where the mean size is within the margin. Agreement between methods doesn't show that they're right.", "quantities": [{"quantity": "the top above the reactants, in eV", "methods_and_checks": ["Plane-wave PAW DFT. rev-vdW-DF2 made the structures and vibrations, from starts that learned potentials proposed, and r²SCAN+rVV10, optB88-vdW and RPBE are single points on those structures. optB88-vdW is close kin to rev-vdW-DF2, so their agreement shows little. RPBE has no dispersion, so it binds large fragments too weakly, to the slab and to each other. A star marks what is adsorbed. Energies are electronic, with no zero-point energy unless they say so. PET-MAD ran with D3 dispersion. A covered cell keeps its whole layer, and no barrier to getting through that is counted. Against 15 barriers of small molecules on Ru, Rh, Ir and NiAl, derived from measurements (three are those of functionals that match molecular beams, one of them RPBE), the mean absolute error was 0.41 eV (46% of the mean size) in rev-vdW-DF2, 0.50 (55%) in r²SCAN+rVV10, 0.35 (39%) in optB88-vdW and 0.16 (18%) in RPBE. On average rev-vdW-DF2 put the 7 from the gas 0.56 eV (77%) too low, the 5 splittings on the surface 0.29 eV (31%) too low and the 3 recombinations 0.28 eV (22%) too high. In rev-vdW-DF2, 29 differences between them of over 0.2 eV (0.87 on average) were 58% off, and 86% had the right sign. So rev-vdW-DF2 missed our pass mark (0.2 eV and 25%, with differences under 50% off and 85% right in sign). RPBE met it. Trends between faces are barely tested. No measured case had a halogen, a precursor or a large ligand, or was on Mo or a silicide. That check is of clean faces. Among spectators only two values were checked, water's binding among O on Ru and CO's barrier to burning among O on Rh (with 0.44 of a layer, against the measured 0.5), and the mean absolute error was 0.18 eV (20% of the mean size) in rev-vdW-DF2, 0.33 (37%) in r²SCAN+rVV10, 0.18 (21%) in optB88-vdW and 0.27 (30%) in RPBE. These are too few for a pass."], "members": [{"member": "none", "rev-vdW-DF2": 1.67, "r²SCAN+rVV10": 1.72, "optB88-vdW": 1.74, "RPBE": 1.99}, {"member": "O*, 8 in the cell, or 5.0 a nm²", "rev-vdW-DF2": 1.66, "r²SCAN+rVV10": 1.65, "optB88-vdW": 1.79, "RPBE": 2.06}, {"member": "O*, 12 in the cell, or 7.5 a nm²", "note": "Its own record lists doubts.", "rev-vdW-DF2": 1.94, "r²SCAN+rVV10": 1.86, "optB88-vdW": 1.92, "RPBE": 2.3}], "agreement": {"margin": 0.05, "all methods but RPBE": {"on_each_member's_sign": {"agree": 3, "disagree": 0}, "on_each_pair's_order": {"agree": 2, "disagree": 0, "too_close_to_tell": 1}}, "all methods": {"on_each_member's_sign": {"agree": 3, "disagree": 0}, "on_each_pair's_order": {"agree": 2, "disagree": 1}}, "r²SCAN+rVV10 against rev-vdW-DF2": {"on_each_member's_sign": {"agree": 3, "disagree": 0}, "on_each_pair's_order": {"agree": 2, "disagree": 0, "too_close_to_tell": 1}, "mean_difference": -0.0133, "mean_absolute_difference_as_percent_of_the_mean_size": 2.7, "mean_absolute_difference_in_changes_between_members_as_percent_of_their_mean_size": 46.4}, "optB88-vdW against rev-vdW-DF2": {"on_each_member's_sign": {"agree": 3, "disagree": 0}, "on_each_pair's_order": {"agree": 2, "disagree": 0, "too_close_to_tell": 1}, "mean_difference": 0.06, "mean_absolute_difference_as_percent_of_the_mean_size": 4.2, "mean_absolute_difference_in_changes_between_members_as_percent_of_their_mean_size": 53.6}, "RPBE against rev-vdW-DF2": {"on_each_member's_sign": {"agree": 3, "disagree": 0}, "on_each_pair's_order": {"agree": 2, "disagree": 0, "too_close_to_tell": 1}, "mean_difference": 0.36, "mean_absolute_difference_as_percent_of_the_mean_size": 20.5, "mean_absolute_difference_in_changes_between_members_as_percent_of_their_mean_size": 28.6}}}]}